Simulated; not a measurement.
{"formula": "Cr2O3", "space_group": "R-3c", "property": "relaxed structure and ground state", "method": {"name": "vdW-DF3-opt2", "program": "VASP 6.6.1", "in_general": "The crystal is relaxed with density functional theory in VASP, a plane-wave PAW code, using vdW-DF3-opt2, a nonlocal van der Waals functional, with spin. DFT starts from a learned potential's guess (PET-MAD or PET-OMat) where that lies near the starting structure, and from the starting structure too where the guess goes far. A few collinear magnetic orders are tried wherever a moment survives, and the relaxation keeps the starting symmetry unless such an order lowers it. All this is at 0 K, for perfectly ordered crystals, without zero-point energy, spin–orbit coupling or a Hubbard U. VASP gives the energies, forces and stresses, and our own optimiser moves the atoms and the cell, with the stress corrected for the finite cutoff.", "caveats": ["This functional's exchange is a GGA's, which makes a magnetic insulator's gap far too narrow, or closes it. In our test rev-vdW-DF2 gave NiCl₂ 1.0 eV, where HSE06 gave 4.2."]}, "notes": ["This functional's exchange is a GGA's, which makes a magnetic insulator's gap far too narrow, or closes it. In our test rev-vdW-DF2 gave NiCl₂ 1.0 eV, where HSE06 gave 4.2."], "structure": {"cell": {"a": 4.89, "c": 13.752}, "sites": [["Cr", "12c", 0, 0, 0.1553], ["O", "18e", 0.3134, 0, 0.25]], "relaxed_in": "vdW-DF3-opt2", "starting_structure": "a measured one from the Crystallography Open Database", "before_relaxation": {"space_group": "R-3c", "cell": {"a": 4.957, "c": 13.592}, "sites": [["Cr", "12c", 0, 0, 0.1525], ["O", "18e", 0.3057, 0, 0.25]]}}, "values": {"volume_Å3_per_atom": 9.49, "density_g_per_cm3": 5.32, "formation_energy_eV_per_atom": -2.16, "band_gap_eV": 1.47, "least_direct_gap_eV": 1.54, "magnetic_order": "antiferromagnetic", "net_spin_moment_μB_per_formula_unit": 0.0, "largest_atomic_spin_moment_μB": 2.17}, "measured": ["Measured at an unlisted temperature: a = 4.957 Å and c = 13.592 Å (Sawada, Materials Research Bulletin, 1994; COD 9015000). The relaxed volume is 1.5% smaller. In the measured cell, the relaxed fractional coordinates put every atom within 0.04 Å of its measured place."], "notes_on_the_results": {"notes": ["Relaxed Cr₂O₃: space group R-3c, 10 atoms in the primitive cell, 9.49 Å³ per atom, 5.32 g/cm³", "Neighbours: Cr has 6 O (3 at 1.95 and 3 at 2.01 Å) [CrO₆ octahedron, angles 83 to 97°]. O has 4 Cr (2 at 1.95 and 2 at 2.01 Å). The shortest Cr–Cr distance is 2.61 Å.", "Formation energy: −2.160 eV per atom, from antiferromagnetic bcc Cr (space group Im-3m) and O₂ molecules.", "Magnetism: antiferromagnetic, with no net moment. Spins are opposed in all of the Cr–Cr pairs at 2.61 Å and in all at 2.84 Å. The spins form alternating (012) layers, 1.4 to 2.2 Å apart. The moments within atomic spheres, whose radii are about 0.4 of each atom's shortest bond and so grow with it, are Cr ±2.17 μB.", "This is the lowest state found from 12 collinear starts. On the structure relaxed from parallel spins, rougher runs with fewer k-points give the states these energies in meV per Cr, by the share of Cr–Cr pairs that are opposed: this order (all at 2.71 Å, all at 2.92 Å and none at 3.66 Å), −96; all at 2.71 Å, 2/3 at 2.92 Å and 1/3 at 3.66 Å, −66; all at 2.71 Å, half at 2.92 Å and half at 3.66 Å, −50; none at 2.71 Å, all at 2.92 Å and all at 3.66 Å, −42; parallel, 0. With each relaxed and with the full k-points, this state lies 140 meV per Cr below parallel spins. The list leaves out further states, from −35 up.", "Band gap (vdW-DF3-opt2): 1.47 eV, indirect, from a point near k = (0.22, 0.22, 0) to a point near k = (0.04, 0, 0.78). The least direct gap is 1.54 eV, at a point near k = (0.07, 0, 0.67). Here k is in the reciprocal axes of the conventional cell."]}, "run_times": {"this_calculation": ["VASP, vdW-DF3-opt2 single point, 10 runs (10 atoms): from 26 s (108 k-points, light settings) to 1.7 min (6×6×6 k-mesh, spin-polarised) on 16 vCPUs, summing to 8.7 min.", "VASP, vdW-DF3-opt2 single point, 6 runs (20 atoms, spin-polarised, light settings): from 72 s (49 k-points) to 4.8 min (54 k-points) on 32 vCPUs (AMD EPYC), summing to 14 min.", "The learned potential PET-OMat, finite-difference Hessian to precondition DFT's relaxation, 3 runs: from 8 s to 11 s (both of those: 10 atoms) on 4 vCPUs (AMD EPYC), summing to 28 s.", "VASP, vdW-DF3-opt2 relaxation, 2 runs (10 atoms, spin-polarised): 3.4 min (98 k-points, 4 steps) and 4.2 min (4×4×4 k-mesh, 5 steps) on 16 vCPUs.", "VASP, vdW-DF3-opt2 relaxation (20 atoms, 24 k-points, spin-polarised, 5 steps): 27 min on 32 vCPUs (AMD EPYC).", "VASP, vdW-DF3-opt2 single point with band energies (10 atoms, 6×6×6 k-mesh, bands at 145 k-points, spin-polarised): 3.9 min on 16 vCPUs (AMD EPYC).", "Together these used 28 vCPU-hours."]}}